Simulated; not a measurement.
{"property": "the equilibrium shape of a monolayer island, and the repulsion between steps, from series of vicinal faces", "crystal": "WSi₂, in the C11b structure", "terrace": "(110)", "series": ["Steps on WSi₂(110), by the step's direction"], "method": "Plane-wave PAW DFT in VASP 6.6.1, in r²SCAN+rVV10, PBEsol, RPBE and LDA, with the datasets Si and W_sv (made for PBE), a cutoff of 400 eV and 0.3 eV of first-order Methfessel–Paxton smearing, from which the energies are extrapolated to none. In rVV10, b is 11.95. PBEsol relaxed the atoms, keeping their symmetry, until no force passed 0.010 eV/Å, with rough real-space projectors and 10 to 28 k-points in the whole zone. Each method's energy is a single point on that structure, stretched to the method's own bulk lattice, on 47 to 132 k-points in PBEsol and as dense a mesh in the others. Each slab's energy includes a small correction for the truncation of its Ewald sum. The runs have no spin. There is no spin–orbit, zero-point or thermal term. No reconstruction was tried, though some real faces and edges have one. The slabs are about 18 Å thick.", "definitions": "A step's energy is that of a vicinal face, which is a regular staircase of steps one layer high, less that of its terraces, from flat slabs, for each length of step. Where an edge can end in several ways the lowest of those compared counts, with the chemical potentials midway between the pure elements' limits. Elastic and dipolar forces between steps add a strength over the squared width to the lone step's energy. The fit takes that form. Its ± adds in quadrature its standard error, from few points, and its change when the terraces' energy comes from the two flat slabs of the nearest thicknesses in place of a line through all. It leaves out other errors that the points share. These terraces are narrow, and electronic interactions, which can have either sign, may outweigh that term, so a strength isn't resolved if it's within about three errors of zero, or if the energies change little more with the width than in the numerical checks. The ratios and the shape use each step's widest terraces, and not the fit. The shape is Wulff's construction for a large island one layer high at 0 K, from these directions alone. At real temperatures kinks round its corners.", "known_errors": "This method missed our check against eight ratios of step energies from measured island shapes, which are at finite temperature. r²SCAN+rVV10's median error was 14% (PBEsol 12%, LDA 10%, RPBE 21%), against our mark of 5%, and 15% for guessing that all steps are alike. It was within 7% on Cu(111), Cu(100), Al(111) and Pb(111), and 22% high on Pt(111). Those figures are for Al's first slabs, which were 18 Å thick. At 24 Å, with a denser k-mesh and wider smearing, r²SCAN+rVV10's ratio for Al(111) goes from 3% low to 7% low, which puts the wrong step lowest. In PBEsol tests, steps' energies on Cu(111), Cu(100), Ru(0001), Mo(110) and Ir(111) stayed within ±1.5% in slabs 16 to 24 Å thick. Al's were up to 17% higher at 18 Å than at 24 Å with a denser k-mesh and wider smearing. From 24 to 36 Å, four of Al's then stayed within ±3%. One on Ir(110) varied by ±9% from 18 to 30 Å, one on Pb(100) by ±10% from 18 to 24 Å, and one on Pb(111) by ±13% from 18 to 36 Å. On wide terraces of Cu and Ag, a k-mesh 1.7 times as dense each way moved them by 1 to 3%. So a ratio within about 5% of one isn't resolved.", "steps": {"the step along [1-11]": {"vicinal_faces": ["(2 1 -1)", "(3 2 -1)", "(4 3 -1)"], "terraces'_widths_in_PBEsol_ang": [5.9, 9.8, 13.7], "energies_meV_per_ang": {"r²SCAN+rVV10": [86.9, 85.7, 89.1], "PBEsol": [97.3, 97.1, 100.5], "RPBE": [60.9, 59.9, 63.0], "LDA": [100.5, 100.9, 104.4]}, "each_one's_largest_change_in_PBEsol_on_a_thinner_slab_or_a_coarser_k_mesh_meV_per_ang": [3.6, 4.0, 3.8], "fitted_lone_step's_energy_meV_per_ang": {"r²SCAN+rVV10": "88.0 ± 6.2", "PBEsol": "99.7 ± 4.9", "RPBE": "62.0 ± 4.1", "LDA": "103.8 ± 5.3"}, "fitted_strength_of_repulsion_meV_ang": {"r²SCAN+rVV10": "-53 ± 177", "PBEsol": "-94 ± 149", "RPBE": "-50 ± 143", "LDA": "-128 ± 154"}, "sides_that_symmetry_makes_alike": 4, "share_of_the_island's_outline_percent": {"r²SCAN+rVV10": 0}}, "the step along [001]": {"vicinal_faces": ["(310)", "(210)", "(530)", "(320)"], "terraces'_widths_in_PBEsol_ang": [4.5, 6.8, 9.1, 11.3], "energies_meV_per_ang": {"r²SCAN+rVV10": [174.4, 148.0, 143.8, 139.8], "PBEsol": [174.3, 148.2, 143.6, 141.9], "RPBE": [138.8, 113.8, 109.8, 107.4], "LDA": [178.6, 152.7, 147.9, 146.4]}, "each_one's_largest_change_in_PBEsol_on_a_thinner_slab_or_a_coarser_k_mesh_meV_per_ang": [3.6, 6.5, 5.6, 6.1], "fitted_lone_step's_energy_meV_per_ang": {"r²SCAN+rVV10": "132.4 ± 4.9", "PBEsol": "133.6 ± 4.2", "RPBE": "99.8 ± 3.5", "LDA": "138.1 ± 4.5"}, "fitted_strength_of_repulsion_meV_ang": {"r²SCAN+rVV10": "848 ± 92", "PBEsol": "816 ± 95", "RPBE": "800 ± 87", "LDA": "805 ± 96"}, "sides_that_symmetry_makes_alike": 2, "share_of_the_island's_outline_percent": {"r²SCAN+rVV10": 0}}, "the step along [1-10]": {"vicinal_faces": ["(1 1 -1)", "(3 3 -2)", "(2 2 -1)"], "terraces'_widths_in_PBEsol_ang": [7.8, 11.7, 15.6], "energies_meV_per_ang": {"r²SCAN+rVV10": [-6.1, -4.1, 0.4], "PBEsol": [-28.5, -24.0, -20.3], "RPBE": [-26.0, -22.7, -19.1], "LDA": [-26.5, -20.5, -16.7]}, "each_one's_largest_change_in_PBEsol_on_a_thinner_slab_or_a_coarser_k_mesh_meV_per_ang": [6.6, 6.1, 6.0], "fitted_lone_step's_energy_meV_per_ang": {"r²SCAN+rVV10": "1.0 ± 7.7", "PBEsol": "-18.5 ± 5.9", "RPBE": "-17.8 ± 5.0", "LDA": "-14.1 ± 6.2"}, "fitted_strength_of_repulsion_meV_ang": {"r²SCAN+rVV10": "-461 ± 337", "PBEsol": "-625 ± 227", "RPBE": "-526 ± 216", "LDA": "-763 ± 226"}, "sides_that_symmetry_makes_alike": 2, "share_of_the_island's_outline_percent": {"r²SCAN+rVV10": 100}}, "the step along [3-31]": {"vicinal_faces": ["(2 1 -3)", "(3 2 -3)", "(4 3 -3)", "(5 4 -3)"], "terraces'_widths_in_PBEsol_ang": [3.4, 5.6, 7.9, 10.2], "energies_meV_per_ang": {"r²SCAN+rVV10": [177.1, 149.2, 134.9, 134.6], "PBEsol": [173.9, 148.6, 137.4, 137.8], "RPBE": [139.6, 113.5, 101.2, 100.7], "LDA": [177.3, 151.3, 140.7, 142.0]}, "each_one's_largest_change_in_PBEsol_on_a_thinner_slab_or_a_coarser_k_mesh_meV_per_ang": [2.8, 3.7, 2.6, 3.7], "fitted_lone_step's_energy_meV_per_ang": {"r²SCAN+rVV10": "128.7 ± 4.4", "PBEsol": "132.0 ± 3.4", "RPBE": "95.2 ± 2.9", "LDA": "135.5 ± 3.7"}, "fitted_strength_of_repulsion_meV_ang": {"r²SCAN+rVV10": "561 ± 56", "PBEsol": "484 ± 41", "RPBE": "525 ± 42", "LDA": "476 ± 45"}, "sides_that_symmetry_makes_alike": 4, "share_of_the_island's_outline_percent": {"r²SCAN+rVV10": 0}}}, "lowest_step": {"r²SCAN+rVV10": "the step along [1-10]", "PBEsol": "the step along [1-10]", "RPBE": "the step along [1-10]", "LDA": "the step along [1-10]"}, "ratios_of_energies_to_that_of_the step along [1-10]": {"the step along [1-11]": {"r²SCAN+rVV10": 233.13}, "the step along [001]": {"r²SCAN+rVV10": 365.73}, "the step along [3-31]": {"r²SCAN+rVV10": 352.05}}, "bulk_lattices_ang": {"r²SCAN+rVV10": {"a": 3.209, "c": 7.799}, "PBEsol": {"a": 3.204, "c": 7.819}, "RPBE": {"a": 3.242, "c": 7.893}, "LDA": {"a": 3.194, "c": 7.792}}, "doubts": ["Some of these results are doubtful; see the notes after them."], "notes_on_the_results": {"doubts": ["Of the (1 1 -1) face: A numerical check moves PBEsol's -129 meV by 30 meV, so the values may be off by about as much. The energy is negative in r²SCAN+rVV10, PBEsol, RPBE and LDA, by which the unreconstructed terrace may be unstable against forming steps.", "Of the (3 3 -2) face: A numerical check moves PBEsol's -109 meV by 28 meV, so the values may be off by about as much. The thinner slab moves PBEsol's dipole of -0.029 debye by 0.009, so the dipoles are only rough. The energy is negative in r²SCAN+rVV10, PBEsol, RPBE and LDA, by which the unreconstructed terrace may be unstable against forming steps.", "Of the (2 2 -1) face: A numerical check moves PBEsol's -92 meV by 27 meV, so the values may be off by about as much. The thinner slab moves PBEsol's dipole of -0.036 debye by 0.012, so the dipoles are only rough. The energy is negative in PBEsol, RPBE and LDA, by which the unreconstructed terrace may be unstable against forming steps.", "Of the (5 4 -3) face: The thinner slab moves PBEsol's dipole of 0.021 debye by 0.025, so the dipoles are only rough.", "The steps around some island would cost no energy in PBEsol, RPBE and LDA, so no shape is given there.", "The lowest step's energy is under 20 meV/Å, so a numerical error of a few meV/Å would change the ratios and the shape greatly."]}, "run_times": ["r²SCAN+rVV10 fit of a bulk lattice, in VASP, 3 runs (1 to 3 atoms): 93 to 1,597 s each on 16 vCPUs (AMD EPYC, Intel Xeon).", "PBEsol fit of a bulk lattice, in VASP, 3 runs (1 to 3 atoms): 35 to 336 s each on 16 vCPUs (AMD EPYC).", "RPBE fit of a bulk lattice, in VASP, 3 runs (1 to 3 atoms): 32 to 430 s each on 16 vCPUs (AMD EPYC).", "LDA fit of a bulk lattice, in VASP, 3 runs (1 to 3 atoms): 31 to 586 s each on 16 vCPUs (AMD EPYC, Intel Xeon).", "PBEsol relaxation of a slab, in VASP, 49 runs (33 to 120 atoms): 239 to 2,373 s each on 32 vCPUs (AMD EPYC, Intel Xeon).", "r²SCAN+rVV10 single point of a slab, in VASP, 52 runs (33 to 120 atoms): 180 to 10,131 s each on 32 vCPUs (AMD EPYC, Intel Xeon).", "PBEsol relaxation of a slab, in VASP, 11 runs (12 to 30 atoms): 334 to 2,693 s each on 16 vCPUs (AMD EPYC).", "r²SCAN+rVV10 single point of a slab, in VASP, 11 runs (12 to 30 atoms): 319 to 8,452 s each on 16 vCPUs (AMD EPYC, Intel Xeon).", "PBEsol single point of a slab, in VASP, 75 runs (33 to 120 atoms): 429 to 6,070 s each on 32 vCPUs (AMD EPYC, Intel Xeon).", "PBEsol single point of a slab, in VASP, 11 runs (12 to 30 atoms): 338 to 1,881 s each on 16 vCPUs (AMD EPYC).", "RPBE single point of a slab, in VASP, 27 runs (33 to 120 atoms): 530 to 6,925 s each on 32 vCPUs (AMD EPYC, Intel Xeon).", "RPBE single point of a slab, in VASP, 7 runs (12 to 30 atoms): 368 to 2,678 s each on 16 vCPUs (AMD EPYC, Intel Xeon).", "LDA single point of a slab, in VASP, 27 runs (33 to 120 atoms): 468 to 7,105 s each on 32 vCPUs (AMD EPYC, Intel Xeon).", "LDA single point of a slab, in VASP, 7 runs (12 to 30 atoms): 410 to 2,634 s each on 16 vCPUs (AMD EPYC)."]}